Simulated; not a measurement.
{"title": "On fluorinated rutile SnO₂(110), with 9.3 F per nm², HBr hands one Br to one Sn atom, and leaves with one of the surface's halogen atoms", "sort": "barrier of a ligand exchange", "process": "A model of a step in thermal atomic layer etching. Materials and reagents are varied systematically, so this pair needn't be a known or workable etch.", "equation": "F* + HBr → Br* + HF", "notation": "A star marks what is bound to the surface. Each gas is the one written molecule, though some would condense or form dimers, as those of Al and Ga do strongly.", "surface": "fluorinated rutile SnO₂(110), with 9.3 F per nm². The reacting atom is one of the top Sn atoms, chosen for its bonds to F. It starts with 5 O and 1 F as neighbours, of which 1 F is terminal. Only paths that hand the ligand to that atom were searched.", "series": [{"series": "On fluorides and fluorinated surfaces, HBr hands one Br to a metal atom, and leaves with one of the surface's halogen atoms", "what_changes": "the surface", "here": "fluorinated rutile SnO₂(110), with 9.3 F per nm²"}, {"series": "On fluorinated rutile SnO₂(110), with 9.3 F per nm², a reagent hands one Br to one Sn atom, and leaves with one of the surface's halogen atoms", "what_changes": "the reagent", "here": "HBr"}, {"series": "On fluorinated rutile SnO₂(110), with 9.3 F per nm², HL hands one L to one Sn atom, and leaves with one of the surface's halogen atoms", "what_changes": "the ligand L", "here": "Br"}], "method": {"slab": "The slab was cut from the bulk crystal, with 4 trilayers, of which the lowest 2 are held. Some of the top layer's O were each exchanged for two F, at places that were sought with the learned potential PET-MAD and ranked in r²SCAN+rVV10. Its back has the same ending, which is held too. For this record DFT relaxed all but the 78 held atoms of the slab's 156 (Sn₄₈O₈₄F₂₄), in a periodic cell of 11.71 by 11.71 Å at 70° (1.29 nm²) that is 30 Å high.", "dft": "Plane-wave PAW DFT, with a cutoff of 570 eV (around which the plane waves fade out), the Γ point alone, Gaussian smearing of 0.02 eV and a dipole correction. Each gas is one molecule in a box, at the same cutoff. Structures were converged on r²SCAN+rVV10's own forces, to 0.03 eV/Å unless a doubt says otherwise, by our optimiser, in which a learned potential only chooses the next point. Each energy is then a single point with a search for lower electronic states, magnetic ones included. The values in HSE06-D3(BJ), rev-vdW-DF2 and RPBE are such single points on r²SCAN+rVV10's structures, and not those methods' own minima or saddles. RPBE has no dispersion term, so can put a state that dispersion binds, as it does a large adsorbed molecule, far too high.", "search": "Paths were searched with the potential PET-MAD (PET-MAD-S 1.6, learned from r²SCAN without spin), with D3(BJ) added. From 15 choices of reacting atoms it relaxed 194 poses with the bonds half made, tried to climb from 17 of them to saddles, and drove the bonds from 20 other starts, and found 26 paths, repeats included. The choices were of these sorts: H goes to a terminal F of the same Sn atom; H goes to a terminal F that isn't bonded to that Sn atom; H goes to a bridging F that isn't bonded to that Sn atom. 2 of the lowest paths were then tried in DFT. The record gives one that runs downhill from the gas if there is one, and otherwise the lowest, preferring those without side reactions. Each saddle has a negative curvature in DFT, and was followed down on both sides. A lower path, or another reaction altogether, may exist. Any barrier between the gas and the path's start wasn't searched for in DFT. Where a path's products lie above its saddle, it was ranked mostly by their energy in the potential. The potential also searched for deeper bound states, from about 30 starts in which the ligand had already passed. By the potential, none was deep enough for its rise to the products to exceed the path's largest.", "zero_point_terms": "They are harmonic, from the vibrations of 9 atoms at and around the reacting bonds, with all the others held.", "warnings": "The optimiser's points go through the program's interface for dynamics, which can warn of a trajectory's energy whenever the search jumps to an unrelated structure. A real change of electronic state at a given structure shows against its single point, and is then listed as a doubt."}, "known_errors": ["This sort missed our check against the temperatures at which chlorosilanes begin to exchange Cl for F on fluoride powders, which tests only an order. Over 14 cases, the path's highest point over the free reagent in r²SCAN+rVV10 put 16 of 22 like pairs (73%) in the measured order, where the mark was 75% and chance gives 50%. No other reagent or sort of surface was tested. Si(CH₃)₄, which doesn't react, lay above SiCl₄ on 5 of the 5 fluorides that have both values, where the mark was 5 of 6. No single step's measured barrier was found.", "A search with twice the effort and another seed led DFT to a highest saddle or a product over 0.1 eV lower in 8 of 28 repeated cases (by up to 1.19 eV), and to another sort of outcome in 3. On bare oxides alone, it found a lower one in 4 of 7. A finer k-mesh changed 14 cases' energies by 0.003 eV on average (0.4% of their mean size), and by at most 0.01.", "Molecules and crystals passed our check of the changes between like cases, against measured or tabulated enthalpies, which include the vibrations that these energies lack. r²SCAN+rVV10's mean errors, with their shares of the enthalpies' mean size, were 0.17 eV (5%) for 19 sublimations of halides, 0.10 eV (9%) for 13 gaseous dimers and adducts, 0.31 eV (33%) for 9 gas reactions that each exchange two to four F for Cl (half of it from InF₃ alone) and 0.33 eV (35%) for 4 reactions that form gaseous acetylacetonates. In the first two groups its values mostly lie above the enthalpies. On r²SCAN+rVV10's structures the four shares were 4, 8, 50 and 52% in HSE06-D3(BJ); 11, 10, 39 and 46% in rev-vdW-DF2; 43, 42, 41 and 53% in RPBE; 4, 5, 35 and 24% in ωB97M-V.", "Energies are electronic ones, extrapolated to no smearing, with no zero-point, thermal or entropy terms and no spin–orbit coupling. They hold for this slab and coverage, and the slab's size wasn't varied for this case."], "doubts": ["Binding on this face changes with the number of layers. On the bare slab, split water is bound about 0.1 eV (6%) more weakly than with five or six."], "reacting_bonds": {"site_and_mechanism": "H goes to a terminal F of the same Sn atom", "bonds_to_form": ["Br158–Sn139", "H157–F151"], "bonds_to_break": ["H157–Br158"], "bonds_free_to_break_or_stay": ["F151–Sn139"]}, "outcome": "One saddle was found on the path.", "values": [{"quantity": "barrier", "definition": "The energy of the saddle less that of the path's start.", "eV": {"r²SCAN+rVV10": 0.84, "HSE06-D3(BJ)": 0.94, "rev-vdW-DF2": 0.83, "RPBE": 1.09}, "agreement": "The slab's 3 methods with dispersion span 0.11 eV, or 13% of r²SCAN+rVV10's value.", "zero_point_term_to_add_eV": {"r²SCAN+rVV10": -0.02}}, {"quantity": "saddle's energy from the gas", "definition": "The energy of the saddle less that of the reactants apart. It's negative where the saddle lies below the gas's level.", "eV": {"r²SCAN+rVV10": 0.5, "HSE06-D3(BJ)": 0.59, "rev-vdW-DF2": 0.5, "RPBE": 1.1}, "agreement": "The slab's 3 methods with dispersion agree on the sign, and span 0.09 eV, or 18% of r²SCAN+rVV10's value. RPBE, without dispersion, has the same sign as r²SCAN+rVV10.", "zero_point_term_to_add_eV": {"r²SCAN+rVV10": 0.01}}, {"quantity": "reverse barrier", "definition": "The energy of the saddle less that of the path's end.", "eV": {"r²SCAN+rVV10": 1.26, "HSE06-D3(BJ)": 1.47, "rev-vdW-DF2": 1.18, "RPBE": 1.25}, "agreement": "The slab's 3 methods with dispersion span 0.29 eV, or 23% of r²SCAN+rVV10's value.", "zero_point_term_to_add_eV": {"r²SCAN+rVV10": -0.11}}, {"quantity": "adsorption energy", "definition": "The energy of the path's start less that of the reactants apart. It's negative where the gas binds, before it reacts. Only places near the reacting sites were searched.", "eV": {"r²SCAN+rVV10": -0.34, "HSE06-D3(BJ)": -0.35, "rev-vdW-DF2": -0.32, "RPBE": 0.01}, "agreement": "The slab's 3 methods with dispersion agree on the sign, and span 0.03 eV, or 9% of r²SCAN+rVV10's value.", "zero_point_term_to_add_eV": {"r²SCAN+rVV10": 0.03}}, {"quantity": "reaction energy", "definition": "The energy of the products apart less that of the reactants apart. It's negative where the step releases energy. The surface after was relaxed from this path's end, and may not be in its lowest form.", "eV": {"r²SCAN+rVV10": -0.37, "HSE06-D3(BJ)": -0.58, "rev-vdW-DF2": -0.41, "RPBE": -0.19}, "agreement": "The slab's 3 methods with dispersion agree on the sign, and span 0.21 eV, or 57% of r²SCAN+rVV10's value. RPBE, without dispersion, has the same sign as r²SCAN+rVV10.", "zero_point_term_to_add_eV": {"r²SCAN+rVV10": 0.05}}, {"quantity": "reaction energy before anything leaves", "definition": "The energy of the path's end less that of the reactants apart.", "eV": {"r²SCAN+rVV10": -0.76, "HSE06-D3(BJ)": -0.87, "rev-vdW-DF2": -0.68, "RPBE": -0.15}, "agreement": "The slab's 3 methods with dispersion agree on the sign, and span 0.19 eV, or 25% of r²SCAN+rVV10's value. RPBE, without dispersion, has the same sign as r²SCAN+rVV10.", "zero_point_term_to_add_eV": {"r²SCAN+rVV10": 0.13}}, {"quantity": "desorption energy of what leaves", "definition": "The energy of the products apart less that of the path's end. It includes the surface's relaxation afterwards, and no barrier to it was searched for.", "eV": {"r²SCAN+rVV10": 0.39, "HSE06-D3(BJ)": 0.29, "rev-vdW-DF2": 0.27, "RPBE": -0.04}, "agreement": "The slab's 3 methods with dispersion agree on the sign, and span 0.12 eV, or 31% of r²SCAN+rVV10's value. RPBE, without dispersion, has the opposite sign to r²SCAN+rVV10.", "zero_point_term_to_add_eV": {"r²SCAN+rVV10": -0.08}}], "rate_constants": {"about": "log₁₀ of rates in s⁻¹ over one saddle at one site, by harmonic transition-state theory. Each takes its method's energies, and r²SCAN+rVV10's quantum vibrations of the atoms that the zero-point terms cover, with those under 50 cm⁻¹ raised to that. The spread is that of the methods with dispersion. It isn't the whole error, since tunnelling, other paths, anharmonic motion and the other atoms' entropy are left out. None is given where a barrier is too low for the theory, or from a molecule that the method binds by under 3kT. They haven't been checked against measurements, and aren't rates of growth or etching.", "tables": [{"of": "From the gas over the saddle. It's for a free site and an ideal gas at 1 Torr, and holds while adsorbed molecules mostly desorb again. None is given where they would mostly fill the site.", "rates": [{"celsius": 150, "log10_per_second": {"r²SCAN+rVV10": -3.9, "HSE06-D3(BJ)": -5.0, "rev-vdW-DF2": -4.0, "RPBE": -11.1}, "spread_in_decades": 1.1}, {"celsius": 250, "log10_per_second": {"r²SCAN+rVV10": -2.8, "HSE06-D3(BJ)": -3.6, "rev-vdW-DF2": -2.8, "RPBE": -8.5}, "spread_in_decades": 0.8}, {"celsius": 350, "log10_per_second": {"r²SCAN+rVV10": -2.0, "HSE06-D3(BJ)": -2.7, "rev-vdW-DF2": -2.0, "RPBE": -6.8}, "spread_in_decades": 0.7}]}, {"of": "From the path's start over the saddle. The molecule can desorb instead, so this doesn't rank gases by how readily they react.", "rates": [{"celsius": 150, "log10_per_second": {"r²SCAN+rVV10": 1.8, "HSE06-D3(BJ)": 0.6, "rev-vdW-DF2": 2.0, "RPBE": null}, "spread_in_decades": 1.4}, {"celsius": 250, "log10_per_second": {"r²SCAN+rVV10": 3.6, "HSE06-D3(BJ)": 2.7, "rev-vdW-DF2": 3.8, "RPBE": null}, "spread_in_decades": 1.1}, {"celsius": 350, "log10_per_second": {"r²SCAN+rVV10": 4.8, "HSE06-D3(BJ)": 4.1, "rev-vdW-DF2": 5.0, "RPBE": null}, "spread_in_decades": 0.9}]}, {"of": "Backwards from the path's end over the saddle. The molecule can desorb instead, so this doesn't rank gases by how readily they react.", "rates": [{"celsius": 150, "log10_per_second": {"r²SCAN+rVV10": -1.6, "HSE06-D3(BJ)": -4.0, "rev-vdW-DF2": -0.6, "RPBE": null}, "spread_in_decades": 3.4}, {"celsius": 250, "log10_per_second": {"r²SCAN+rVV10": 1.0, "HSE06-D3(BJ)": -0.9, "rev-vdW-DF2": 1.8, "RPBE": null}, "spread_in_decades": 2.7}, {"celsius": 350, "log10_per_second": {"r²SCAN+rVV10": 2.8, "HSE06-D3(BJ)": 1.1, "rev-vdW-DF2": 3.4, "RPBE": null}, "spread_in_decades": 2.3}]}]}, "states": {"about": "All of these are r²SCAN+rVV10's, unless a key names another method. An atom's number is its place in the cell, and a bonded neighbour is any atom within about 1.3 times the sum of the covalent radii, which at a saddle can be a mere contact. Energies count from the surface before the step, with any arriving gas far away. An imaginary wavenumber is from DFT's curvature along a direction that the optimiser's model gave, so its size is a lower limit. Stiff vibrations are the harmonic ones above 1300 cm⁻¹, of the atoms around the reacting bonds alone. A slab's gap and edges are those of the whole thin slab at its k-points, surface states and underside included, so they aren't the material's own. Where a molecule has no bound empty level, its LUMO is a state of its box. The dipole is the whole cell's, and is positive where its positive end is on top.", "in_order": [{"state": "the surface before the step", "is": "a minimum", "lengths_Å": {"F151–Sn139": 1.9}, "bonded_neighbours_Å": {"Sn139": "F151 1.90, O109 2.09, O123 2.09, O131 2.09, O127 2.09, O121 2.09", "F151": "Sn139 1.90"}, "bader_charges_e": {"Sn139": 2.65, "F151": -0.7}, "gap_eV": {"r²SCAN+rVV10": 2.17, "HSE06-D3(BJ)": 3.29}, "band_edges_from_the_vacuum_eV": {"r²SCAN+rVV10": {"highest_filled": -9.93, "lowest_empty": -7.76}, "HSE06-D3(BJ)": {"highest_filled": -10.93, "lowest_empty": -7.64}}, "dipole_e_Å": -0.01}, {"state": "the arriving gas", "is": "a molecule of HBr", "lengths_Å": {"H157–Br158": 1.42}, "stiff_vibrations_per_cm": [2637], "bonded_neighbours_Å": {"H157": "Br158 1.42", "Br158": "H157 1.42"}, "bader_charges_e": {"H157": 0.13, "Br158": -0.13}, "homo_lumo_gap_eV": {"r²SCAN+rVV10": 6.8, "HSE06-D3(BJ)": 7.32}}, {"state": "the path's start", "is": "a minimum", "energy_eV": -0.34, "lengths_Å": {"Br158–Sn139": 4.68, "H157–F151": 2.05, "H157–Br158": 1.43, "F151–Sn139": 1.91}, "stiff_vibrations_per_cm": [2530], "bonded_neighbours_Å": {"Sn139": "F151 1.91, O109 2.08, O123 2.08, O127 2.08, O131 2.09, O121 2.09", "F151": "Sn139 1.91", "H157": "Br158 1.43", "Br158": "H157 1.43"}, "bader_charges_e": {"Sn139": 2.66, "F151": -0.72, "H157": 0.21, "Br158": -0.14, "sum over the atoms from the gas": 0.07}, "gap_eV": {"r²SCAN+rVV10": 0.37, "HSE06-D3(BJ)": 0.89}, "dipole_e_Å": 0.04}, {"state": "the saddle", "is": "a saddle", "energy_eV": 0.5, "lengths_Å": {"Br158–Sn139": 3.11, "H157–F151": 1.12, "H157–Br158": 1.68, "F151–Sn139": 2.14}, "angles_deg": {"H157–Br158–Sn139": 54, "F151–Sn139–Br158": 59, "Br158–H157–F151": 150, "Sn139–F151–H157": 97}, "imaginary_wavenumber_per_cm": 185, "bonded_neighbours_Å": {"Sn139": "O123 2.08, O121 2.08, O127 2.09, O131 2.09, O109 2.17, F151 2.14, Br158 3.11", "F151": "H157 1.12, Sn139 2.14", "H157": "F151 1.12, Br158 1.68", "Br158": "H157 1.68, Sn139 3.11"}, "bader_charges_e": {"Sn139": 2.56, "F151": -0.72, "H157": 0.57, "Br158": -0.45}, "gap_eV": {"r²SCAN+rVV10": 0.46, "HSE06-D3(BJ)": 1.07}, "dipole_e_Å": 0.13}, {"state": "the path's end", "is": "a minimum", "energy_eV": -0.76, "lengths_Å": {"Br158–Sn139": 2.46, "H157–F151": 0.94, "H157–Br158": 2.93, "F151–Sn139": 4.04}, "stiff_vibrations_per_cm": [3738], "bonded_neighbours_Å": {"Sn139": "O131 2.10, O127 2.10, O121 2.10, O123 2.11, O109 2.12, Br158 2.46", "F151": "H157 0.94", "H157": "F151 0.94", "Br158": "Sn139 2.46"}, "bader_charges_e": {"Sn139": 2.42, "F151": -0.76, "H157": 0.74, "Br158": -0.41}, "gap_eV": {"r²SCAN+rVV10": 0.81, "HSE06-D3(BJ)": 1.58}, "dipole_e_Å": 0.12}, {"state": "the surface after the step", "is": "a minimum", "lengths_Å": {"Br158–Sn139": 2.46}, "bonded_neighbours_Å": {"Sn139": "O127 2.10, O131 2.10, O123 2.10, O121 2.10, O109 2.12, Br158 2.46", "Br158": "Sn139 2.46"}, "bader_charges_e": {"Sn139": 2.42, "Br158": -0.42}, "gap_eV": {"r²SCAN+rVV10": 0.79, "HSE06-D3(BJ)": 1.55}, "band_edges_from_the_vacuum_eV": {"r²SCAN+rVV10": {"highest_filled": -8.3, "lowest_empty": -7.51}, "HSE06-D3(BJ)": {"highest_filled": -8.91, "lowest_empty": -7.36}}, "dipole_e_Å": 0.17}, {"state": "the leaving gas", "is": "a molecule of HF", "lengths_Å": {"H157–F151": 0.92}, "stiff_vibrations_per_cm": [4093], "bonded_neighbours_Å": {"F151": "H157 0.92", "H157": "F151 0.92"}, "bader_charges_e": {"F151": -0.72, "H157": 0.72}, "homo_lumo_gap_eV": {"r²SCAN+rVV10": 9.74, "HSE06-D3(BJ)": 10.74}}]}, "structures": {"about": "Positions in Å of the reacting groups and the atoms that hold them, with the vacuum along +z. The minima and saddles are r²SCAN+rVV10's. The slab is periodic in its plane, so two bonded atoms may be printed a cell apart.", "the path's start": "O109 7.16 0.92 16.06; O121 9.24 0.74 18.07; O123 6.62 -1.09 18.05; O127 5.08 1.11 18.05; O131 7.70 2.94 18.03; Sn139 7.16 0.93 18.14; F151 7.16 0.97 20.05; H157 8.73 0.73 21.35; Br158 9.76 -0.09 21.90", "the saddle": "O109 7.17 0.91 16.11; O121 9.22 0.75 18.09; O123 6.62 -1.07 18.09; O127 5.09 1.11 18.00; O131 7.70 2.93 18.00; Sn139 7.15 0.93 18.28; F151 6.50 1.87 20.09; H157 7.00 1.15 20.79; Br158 7.95 -0.21 21.06", "the path's end": "O109 7.16 0.92 16.10; O121 9.26 0.74 18.00; O123 6.60 -1.11 18.04; O127 5.09 1.10 18.07; O131 7.71 2.94 18.05; Sn139 7.18 0.91 18.22; F151 4.34 1.63 21.01; H157 4.44 0.71 20.87; Br158 7.36 0.80 20.67"}, "run_times": ["search for a molecule's low forms with the learned potential OrbMol-v2, 2 runs (2 atoms): 9 to 16 s each on 8 vCPUs (AMD EPYC).", "search for the step's paths with the learned potential PET-MAD and D3(BJ) (158 atoms): 4,822 s on 16 vCPUs (AMD EPYC).", "r²SCAN+rVV10 relaxation, with the learned potential PET-MAD choosing the steps, 6 runs (156 to 158 atoms): 44 to 259 s each on 16 vCPUs (AMD EPYC, Intel Xeon).", "r²SCAN+rVV10 single point, with a search for lower electronic states, 9 runs (156 to 158 atoms): 75 to 181 s each on 16 vCPUs (AMD EPYC, AMD EPYC 9755, Intel Xeon 6975P-C).", "r²SCAN+rVV10 relaxation of a molecule in the DFT code, with the learned potential PET-MAD choosing the steps, 3 runs (2 atoms): 12 to 16 s each on 8 vCPUs (AMD EPYC, AMD EPYC 9755).", "r²SCAN+rVV10 single point of a molecule in the DFT code, with a search for lower electronic states, 5 runs (2 atoms): 13 to 36 s each on 8 vCPUs (AMD EPYC, AMD EPYC 9755).", "r²SCAN+rVV10 search for saddles and their ends in the DFT code, with the learned potential PET-MAD choosing the steps (158 atoms): 799 s on 16 vCPUs (AMD EPYC).", "rev-vdW-DF2 single point of a molecule in the DFT code, with a search for lower electronic states, 4 runs (2 atoms): 14 to 19 s each on 8 vCPUs (AMD EPYC).", "RPBE single point of a molecule in the DFT code, with a search for lower electronic states, 4 runs (2 atoms): 8 to 9 s each on 8 vCPUs (AMD EPYC).", "HSE06-D3(BJ) single point of a molecule in the DFT code, with a search for lower electronic states, 4 runs (2 atoms): 13 to 21 s each on 8 vCPUs (AMD EPYC).", "rev-vdW-DF2 single point, with a search for lower electronic states, 3 runs (156 atoms): 101 to 175 s each on 16 vCPUs (Intel Xeon).", "RPBE single point, with a search for lower electronic states, 3 runs (156 atoms): 79 to 137 s each on 16 vCPUs (Intel Xeon).", "HSE06-D3(BJ) single point, with a search for lower electronic states (156 atoms): 19 s on one H100.", "rev-vdW-DF2 single points on 4 structures in the DFT code, with a search for lower electronic states (158 atoms): 580 s on 16 vCPUs (Intel Xeon 6975P-C).", "RPBE single points on 4 structures in the DFT code, with a search for lower electronic states (158 atoms): 418 s on 16 vCPUs (AMD EPYC 9755).", "HSE06-D3(BJ) single points on 4 structures in the DFT code, with a search for lower electronic states (158 atoms): 73 s on one H100.", "r²SCAN+rVV10 force constants by finite differences in the DFT code, 5 runs (156 to 158 atoms): 468 to 1,243 s each on 16 vCPUs (AMD EPYC, Intel Xeon, Intel Xeon 6975P-C).", "r²SCAN+rVV10 force constants by finite differences in the DFT code, 2 runs (2 atoms): 31 to 41 s each on 8 vCPUs (AMD EPYC).", "search for bound states with the learned potential PET-MAD and D3(BJ) (158 atoms): 394 s on 16 vCPUs (AMD EPYC).", "HSE06-D3(BJ) single point, with a search for lower electronic states (156 atoms): 15 s on one H200.", "ωB97M-V single point, with a search for lower electronic states (156 atoms): 35 s on one H200.", "search for low forms with the learned potential PET-MAD and D3(BJ) (156 atoms): 1,896 s on 16 vCPUs (AMD EPYC).", "HSE06-D3(BJ) single point, with a search for lower electronic states (156 atoms): 665 s on 16 vCPUs (Intel Xeon).", "r²SCAN+rVV10 relaxation of a molecule in the DFT code, with the learned potential OrbMol-v2 choosing the steps, 2 runs (2 atoms): 12 to 13 s each on 16 vCPUs (AMD EPYC).", "ωB97M-V single point of a molecule in the DFT code, with a search for lower electronic states, 2 runs (2 atoms): 59 to 66 s each on 8 vCPUs (AMD EPYC)."]}